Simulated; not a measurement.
{"formula": "LiTlZrSe3", "space_group": "P2_1/m", "property": "Bader charges", "method": {"name": "r²SCAN+rVV10, with Bader's analysis of the density", "program": "our DFT code", "known_error": "In our tests on over 100 crystals, our DFT code's and VASP's mean charges of an element differed by 0.01 e in the median, and by about 0.3 e at most, in perchlorates, where our DFT code's match a calculation with all the electrons."}, "notes": ["Sites are numbered by element in the order of the structure's list, and are given only where an element's atoms differ by 0.05 e or more.", "A Bader charge is not an oxidation state: in a salt it's usually smaller, and in an alloy it also counts how the atoms share the space.", "Our own script averages the atoms' charges, and gives any maximum of the density on a bond between two like atoms of a non-metal or metalloid to those atoms.", "The values leave out spin–orbit coupling.", "The remaining notes are on the crystal's structure and ground state.", "Without spin–orbit coupling, a narrow gap in r²SCAN+rVV10 of a compound of Sb, Te, Hg or Tl can be too wide as well as too narrow."], "structure": {"cell": {"a": 8.693, "b": 3.936, "c": 9.276, "beta": 107.16}, "sites": [["Li", "2e", 0.0735, 0.25, 0.1027], ["Tl", "2e", 0.2131, 0.25, 0.7601], ["Zr", "2e", 0.6793, 0.25, 0.6551], ["Se", "2e", 0.1233, 0.25, 0.3814], ["Se", "2e", 0.5398, 0.25, 0.3452], ["Se", "2e", 0.7759, 0.25, 0.9491]], "relaxed_in": "r²SCAN+rVV10", "starting_structure": "a calculated one from the Alexandria database"}, "values": {"mean_charges_e": {"Li": 0.86, "Tl": 0.62, "Zr": 2.04, "Se": -1.17}, "charges_of_unlike_sites_e": {"Se1": -1.14, "Se2": -1.1, "Se3": -1.28}, "mean_basin_volumes_Å3": {"Li": 3.4, "Tl": 30.4, "Zr": 13.6, "Se": 34.3}}, "ground_state": {"method": "r²SCAN+rVV10", "program": "our DFT code", "energy_above_hull_meV_per_atom": 40, "magnetic_order": "none"}, "run_times": {"this_property": ["Our DFT code, r²SCAN+rVV10 single point with Bader charges (12 atoms, 120 k-points): 9 s on 16 vCPUs (AMD EPYC)."]}}